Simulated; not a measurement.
{"formula": "Sc2Pt9Sb", "space_group": "P4/mmm", "property": "Mössbauer parameters", "of": {"nucleus": "121Sb"}, "method": {"name": "r²SCAN", "program": "dft", "known_error": "In our tests its isomer shifts missed 16 measured ones by 0.5 mm/s on average, and its quadrupole couplings missed 83 measured ones of various elements, three of them Sb's, by 10% in the median."}, "notes": ["The parameters are for atoms at rest. Velocities are for the γ ray of 37.13 keV. The coupling is eQVzz, for the ground level's tabulated quadrupole moment Q of −543 mb (Stone, IAEA, INDC(NDS)-0833, 2021).", "The isomer shift is against InSb, from the density at the nucleus by a straight line that is fitted to the measured shifts of 16 sites. In our tests that line put InSb itself at +0.47 mm/s, and not at zero. How well it ranks similar crystals hasn't been tested.", "Spin–orbit coupling is left out, which can move the gradients at and beside Pt and Sb. In our tests it moved some heavy elements' by next to nothing, and Bi's in Bi₂Se₃ by over half."], "values": {"sites": {"Sb": {"isomer_shift_mm_per_s": 0.49, "quadrupole_coupling_mm_per_s": -1.65, "Vzz_1e21_V_per_m2": 3.77, "asymmetry": 0, "Vzz_axis": "along c"}}}, "structure": {"cell": {"a": 3.987, "c": 12.097}, "sites": [["Sc", "2g", 0, 0, 0.3382], ["Pt", "1c", 0.5, 0.5, 0], ["Pt", "2e", 0, 0.5, 0.5], ["Pt", "2h", 0.5, 0.5, 0.3348], ["Pt", "4i", 0, 0.5, 0.1716], ["Sb", "1a", 0, 0, 0]], "relaxed_in": "r²SCAN", "starting_structure": "a calculated one from the Alexandria database"}, "ground_state": {"method": "r²SCAN", "program": "dft", "energy_above_hull_meV_per_atom": 37, "magnetic_order": "none"}, "notes_on_the_results": {"notes": ["By Löwdin's projections, Sb's valence shell holds 1.68 s and 3.12 p electrons, of which the p orbital along the axis of Vzz holds 1.03 electrons, and the two across it 1.04 each on average. These counts move charge from anions to cations, so they compare only between sites with like neighbours, and to about 0.03 electron. In our tests an imbalance of under 0.2 electron followed the gradient poorly. In a few test crystals an s electron was worth about −19 mm/s of shift, and a p electron +1."]}, "run_times": {"this_property": ["r²SCAN single point with electric field gradients (12 atoms, 968 k-points): 12 s on 16 vCPUs (AMD EPYC).", "r²SCAN single point with electric field gradients (12 atoms, 486 k-points): 30 s on 4 vCPUs (AMD EPYC).", "r²SCAN single point (12 atoms, 486 k-points): 35 s on 4 vCPUs (AMD EPYC).", "Together these used 7.5 vCPU-minutes."]}}